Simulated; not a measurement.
{"formula": "K2Ni2NpS4", "space_group": "C2/m", "property": "relaxed structure and formation energy", "method": {"name": "r²SCAN", "program": "dft", "known_error": "On compounds of Pa to Cm in our tests, with or without rVV10, it missed over 50 measured formation enthalpies by 0.07 to 0.08 eV per atom and 147 volumes by 2.2% on average."}, "notes": ["A learned potential took the relaxation's first steps, and DFT finished it. No distortion of lower symmetry was looked for, except any that an order of spins or orbitals brings, so the crystal may be unstable against one.", "The values with spin–orbit coupling rest on a further run, with no atom moved and the spins started along c. All the others leave it out. With Pa to Cm we haven't tested the coupling's effect on the formation energy against measurement, and it can differ much between functionals and between programs.", "The hull is built from a list of measured and predicted phases of these elements, in the same method. Most of those were relaxed by a learned potential and then loosely by DFT, which in a few left the potential's cell as it was.", "In our tests the cohesive energies of 22 transition metals missed by 0.4 eV per atom on average, and a compound carries its elements' errors in proportion.", "In our tests the cohesive energies of Th to Cm missed by up to 1 eV per atom.", "A label such as S1 counts that element's sites, in the structure's order.", "The formation energy is relative to bcc K, ferromagnetic fcc Ni, α-Np and orthorhombic S₈.", "Our list of phases has no other structure of this formula, so none was compared.", "A partly filled 5f shell has several states in r²SCAN, and a calculation can end in one that is up to 0.1 eV per atom above the lowest, with another gap and another ranking of the magnetic orders.", "The moments on neptunium are the spins alone, without the orbital moment, which opposes the spin and is usually as large or larger. The real moments on neptunium, and their order, may be quite different, or they may vanish.", "Neptunium has no stable isotope, so this crystal is radioactive.", "r²SCAN can choose the wrong magnetic order, or give one to a crystal that really has none."], "structure": {"cell": {"a": 14.223, "b": 3.865, "c": 7.612, "beta": 110.11}, "sites": [["K", "4i", 0.1333, 0, 0.5572], ["Ni", "4i", 0.3109, 0, 0.0081], ["Np", "2a", 0, 0, 0], ["S", "4i", 0.2011, 0, 0.1712], ["S", "4i", 0.4729, 0, 0.2299]], "relaxed_in": "r²SCAN", "before_relaxation": {"source": "a calculated one from the Alexandria database", "space_group": "C2/m", "cell": {"a": 14.084, "b": 3.857, "c": 7.555, "beta": 109.45}, "sites": [["K", "4i", 0.1359, 0, 0.562], ["Ni", "4i", 0.317, 0, 0.0103], ["Np", "2a", 0, 0, 0], ["S", "4i", 0.1992, 0, 0.1616], ["S", "4i", 0.4767, 0, 0.2284]]}}, "values": {"formation_energy_eV_per_atom": -1.294, "energy_above_hull_meV_per_atom": 22, "cohesive_energy_eV_per_atom": 4.31, "band_gap_eV": 0.54, "gap_is_direct": false, "least_direct_gap_eV": 0.6, "density_g_per_cm3": 4.74, "volume_Å3_per_atom": 21.83, "magnetic_order": "antiferromagnetic", "kind_of_order_is_decided_in_this_method": true, "net_moment_μB_per_formula_unit": 0.0, "formation_energy_with_spin_orbit_eV_per_atom": -1.286, "band_gap_with_spin_orbit_eV": 0.52, "dimensions_of_bonding": 3, "is_polar": false, "nearest_neighbours_Å": {"Ni–S": 2.31, "Np–S": 2.7, "K–S": 3.2}, "neighbours": {"K": "7 S at 3.20 to 3.39 Å", "Ni": "4 S (1 at 2.31 and 3 at 2.34 Å) and 2 Ni at 2.57 Å [NiS₄ tetrahedron, angles 106 to 113°]", "Np": "6 S (2 at 2.70 and 4 at 2.72 Å) [NpS₆ octahedron]", "S1": "3 Ni (1 at 2.31 and 2 at 2.34 Å), 1 Np at 2.70 Å and 3 K (2 at 3.20 and 1 at 3.39 Å)", "S2": "1 Ni at 2.34 Å, 2 Np at 2.72 Å and 4 K (2 at 3.21 and 2 at 3.35 Å)"}, "shortest_distances_of_other_pairs_Å": {"Ni–Np": 3.33, "K–Ni": 3.49, "K–K": 3.59, "Np–Np": 3.87}, "lowest_mixture_of_other_formulas": [{"formula": "K2Ni3S4", "space_group": "Fddd", "share_of_atoms": 0.5, "formation_energy_eV_per_atom": -0.868, "structure_is_from": "the Materials Project"}, {"formula": "KNpS2", "space_group": "R-3m", "share_of_atoms": 0.444, "formation_energy_eV_per_atom": -1.984, "structure_is_from": "Alexandria"}, {"formula": "Ni", "share_of_atoms": 0.056}], "energy_above_that_mixture_meV_per_atom": 22}, "notes_on_the_results": {"notes": ["Through its 4 S, Ni shares edges with 2 Ni and 2 Np, and corners with 2 Ni (Ni–S–Ni 111°) and 1 Np. Through its 6 S, Np shares edges with 4 Ni and 2 Np, and corners with 2 Ni. That count leaves out K.", "In its magnetic order, a distortion strains the crystal by up to 0.5% and shifts atoms by up to 0.10 Å, which is averaged out in the structure that is given. Before that averaging, Ni has 4 S at 2.30 to 2.38 Å.", "Its gap is called direct or indirect in the zone of the magnetic cell, which is twice as large as the crystal's primitive cell and folds its bands. r²SCAN puts the filled 5f levels of neptunium too high and the empty ones too low, so the real gap may be much wider than r²SCAN's.", "Spin–orbit coupling changes the gap by at most a third, and on average narrows the direct gaps by under a third of the least one, so the bands are taken not to be inverted by it."]}, "run_times": {"relaxation_and_ground_state": ["The learned potential PET-OMat, first guess at the structure, which DFT may not use (9 atoms): 6 s on 4 vCPUs (Intel Xeon).", "r²SCAN single point (9 atoms, 60 k-points, spin-polarised): 1.7 min on 4 vCPUs (Intel Xeon).", "r²SCAN single point, 23 runs (spin-polarised): from 12 s (9 atoms, 240 k-points, light settings) to 7.3 min (18 atoms, 256 k-points) on 16 vCPUs, summing to 35 min.", "r²SCAN relaxation, 3 runs (spin-polarised): from 2.1 min (9 atoms, 200 k-points, 8 steps) to 5.8 min (18 atoms, 4×4×4 k-mesh, 9 steps) on 16 vCPUs, summing to 10 min.", "r²SCAN single point with band energies, 5 runs (18 atoms, spin-polarised): from 77 s (36 k-points, bands at 15 k-points) to 2.7 min (256 k-points, bands at 30 k-points) on 16 vCPUs, summing to 10 min.", "r²SCAN+SOC single point with band energies, 2 runs (18 atoms, 36 k-points): 10 min (bands at 15 k-points) and 20 min (with a search for the band edges over many further k-points) on 16 vCPUs.", "Together these used 23 vCPU-hours."]}}